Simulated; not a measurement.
{"formula": "TiV2Se4S2", "space_group": "P3m1", "property": "orbital make-up of the electronic states", "method": {"name": "r²SCAN+rVV10, with Löwdin's projections of the states", "program": "our DFT code", "known_error": "In our tests on 61 crystals, our DFT code and VASP agreed within 0.05 eV on a centre and 1 point on a share nine times in ten, but another choice of orbitals often changes a share by 10 to 60% of itself, and typically moves a centre by 0.1 eV, or by 0.3 for an early metal's d and 0.7 for a metal's p."}, "notes": ["Our DFT code projects the states on free atoms' orbitals, made orthogonal by Löwdin's method, and our own script averages over energy, so counts and shares are approximate.", "A shell's centre is the mean energy of the middle 80% of its filled states, over all its element's atoms, and its marks are the means around their 10% and 90% points. Its count includes its share of the bonds, so a formally empty shell has one too.", "Energies are from the Fermi level, and states are counted down to −17 eV. A shell may have gaps between its marks, so its centre is a mean and needn't be a level. Weight in a distant band can pull a mark far out, and the centre too.", "Densities of states are of both spins, and are converged to about 5%, except beside narrow peaks and in dips. Those at the Fermi level are averaged over about 0.1 eV, so beside a steep edge they take in its tail.", "The rest of the states lies in shells that aren't named, such as most elements' outer s, or in no orbital, as between the atoms. Most metals' empty p shells aren't projected on, so their neighbours' counts and shares take in part of that weight.", "These states are calculated without spin–orbit coupling, which would split Se 4p.", "The remaining notes are on the crystal's structure and ground state.", "r²SCAN+rVV10 can give a metal moments that are too large, or that the real one lacks, and can choose the wrong order."], "caution": "Some of these results are doubtful; see the notes after them.", "values": {"filled_shells": {"Ti 3d": {"electrons_per_atom": 2.6, "centre_eV": null, "lower_mark_eV": null, "upper_mark_eV": -1.5}, "V 3d": {"electrons_per_atom": 3.8, "centre_eV": -2.12, "lower_mark_eV": -5.6, "upper_mark_eV": -0.6}, "Se 4p": {"electrons_per_atom": 4.4, "centre_eV": -2.95, "lower_mark_eV": -5.1, "upper_mark_eV": -1.1}, "S 3p": {"electrons_per_atom": 4.5, "centre_eV": -3.09, "lower_mark_eV": -5.0, "upper_mark_eV": -1.3}}, "states_at_the_fermi_level_per_eV_per_atom": 0.14, "mean_states_per_eV_per_atom_in_ranges_from_the_fermi_level": {"−1.5 to 0 eV": 0.66, "−0.3 to 0 eV": 0.079, "0 to 0.3 eV": 0.45, "0 to 1.5 eV": 0.52}, "shares_at_the_fermi_level_percent": {"Ti 3d": 69, "S 3p": 12, "V 3d": 8, "Se 4p": 4, "the rest": 7}, "states_at_the_fermi_level_per_eV_per_atom_of_its_element": {"Ti 3d": 0.89, "V 3d": 0.052, "Se 4p": 0.013, "S 3p": 0.077}}, "structure": {"cell": {"a": 3.333, "c": 19.4}, "sites": [["Ti", "1a", 0, 0, 0], ["V", "1a", 0, 0, 0.3478], ["V", "1b", "1/3", "2/3", 0.6776], ["Se", "1a", 0, 0, 0.5962], ["Se", "1a", 0, 0, 0.7592], ["Se", "1b", "1/3", "2/3", 0.2663], ["Se", "1b", "1/3", "2/3", 0.4293], ["S", "1b", "1/3", "2/3", 0.077], ["S", "1b", "1/3", "2/3", 0.9226]], "relaxed_in": "r²SCAN+rVV10", "starting_structure": "a calculated one from the Alexandria database"}, "ground_state": {"method": "r²SCAN+rVV10", "program": "our DFT code", "energy_above_hull_meV_per_atom": 84, "magnetic_order": "ferromagnetic", "kind_of_order_is_decided_in_this_method": false}, "notes_on_the_results": {"notes": ["Part of Ti 3d lies far down, among the s bands, which pull its lower mark down to −8.1 eV, and can pull its centre too, which comes out at −3.15 eV, so neither is given as a value.", "Averaged over about 0.1 eV, the curve that gives the ranges' means has 0.251 at its own Fermi level, so the figures at the Fermi level depend much on how the states are smeared and sampled.", "Within 1.5 eV of the Fermi level the density of states, per eV and atom and averaged over about 0.1 eV, is highest (1.43) at −1.25 eV. It stays above half of that from −2.98 to −0.98 eV, which reaches beyond those 1.5 eV. Within 1.5 eV of the Fermi level it is lowest (0.077) at −0.15 eV.", "The remaining notes are on the crystal's structure and ground state.", "The magnetic order is undecided, since the lowest states are too close to rank with confidence.", "The ground state's bands, in r²SCAN+rVV10, touch or overlap only slightly, and that functional can close a real gap."]}, "run_times": {"this_property": ["Our DFT code, r²SCAN+rVV10 single point with density of states (9 atoms, 432 k-points, 2,116-point k-mesh for the density of states, spin-polarised): 71 s on 16 vCPUs (AMD EPYC)."]}}